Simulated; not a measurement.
{"formula": "SnI2O6F2", "space_group": "P2_1", "property": "lattice thermal conductivity", "of": {"temperature_K": 600}, "method": {"name": "the phonons' Boltzmann equation with three-phonon, four-phonon and isotope scattering, and wave-like tunnelling between branches, on forces from r²SCAN+rVV10", "program": "The DFT code, phono3py 4.13 and FourPhonon 1.3, with our own scripts for the force constants", "known_error": "Our test against measurement left out runs that failed such a check."}, "notes": ["An element's sites are numbered in the order in which the structure lists them.", "Wavevectors q are in the reciprocal axes of the conventional cell.", "The values leave out spin–orbit coupling.", "The remaining notes are on the crystal's structure and ground state.", "The gap in r²SCAN+rVV10 is typically 20 to 30% too narrow, by our tests."], "caution": "Some of these results are doubtful; see the notes after them.", "values": {"conductivity_W_per_m_K": null}, "structure": {"cell": {"a": 5.421, "b": 9.868, "c": 6.157, "beta": 104.79}, "sites": [["Sn", "2a", 0.1947, 0, 0.289], ["I", "2a", 0.1966, 0.3885, 0.358], ["I", "2a", 0.4115, 0.619, 0.0592], ["O", "2a", 0.0512, 0.8741, 0.4869], ["O", "2a", 0.1393, 0.5667, 0.2856], ["O", "2a", 0.1402, 0.607, 0.8092], ["O", "2a", 0.3463, 0.1349, 0.1058], ["O", "2a", 0.4628, 0.4025, 0.6116], ["O", "2a", 0.4769, 0.4412, 0.1241], ["F", "2a", 0.0978, 0.8634, 0.0479], ["F", "2a", 0.2931, 0.1363, 0.5338]], "relaxed_in": "r²SCAN+rVV10", "starting_structure": "a measured one from the Crystallography Open Database"}, "ground_state": {"method": "r²SCAN+rVV10", "program": "dft", "energy_above_hull_meV_per_atom": 0, "magnetic_order": "none"}, "notes_on_the_results": {"notes": ["The conductivity isn't settled, since much of the heat would pass by tunnelling between modes, which this method overestimates in a crystal of weakly bound layers, chains or molecules.", "The solution itself came to 1.66 W/(m K), as a mean over directions. That and the figures below may be far off, and count as no values. The force constants were fitted to the forces in 142 randomly displaced supercells, with Born charges found by perturbation theory with r²SCAN.", "By direction, the solution came to 2.25 W/(m K) along a, 0.71 along b and 1.95 along c, and its principal values are 0.71, 1.92 and 2.36. The lowest lies along b. The lowest isn't settled, since much of it is tunnelling between modes, which this method overestimates across weakly bound layers or chains.", "The heat capacity is 2.65 MJ/(m³ K). In displacements as large as classical thermal motion's, the cubic forces are 21% of the harmonic ones. The strongest bonds set that figure, which says little of a loosely held atom. Over all the modes, most of which carry little heat, the phonons' widths are on average 4.8% of their frequencies. Four-phonon collisions make 11% of the scattering of those that carry the heat.", "Half of the heat is carried by phonons below 43 cm⁻¹, and nine tenths below 211, in a spectrum that reaches 855 and whose widest gap runs from 545 to 664. Half is carried by free paths of over 10 nm, in modes that hold 1.1% of the heat capacity. Half is carried by phonons that are faster than 2.0 km/s, and half by those that live longer than 4.4 ps. These medians follow whichever modes still carry the heat, so more scattering can raise them.", "By frequency, in steps of 50 cm⁻¹ from zero, the shares of the heat are 58, 23, 5, 4, 2, 2, 1 and 1%, with 5% above 400. By branch, counted from the lowest at each wavevector, the first 6 carry 21, 21, 18, 8, 9 and 4%, and the other 60 together 20%.", "These are the 8 modes with the largest shares of the heat on this mesh of 315 wavevectors, each with its number of equivalent wavevectors, its frequency, speed and lifetime, and their joint share: branch 3 at q = (1/9, 1/5, 0), ×4, 35 cm⁻¹, 3.8 km/s, 8.8 ps, 2.6%; branch 3 at q = (1/9, 0, 0), ×2, 31 cm⁻¹, 4.4 km/s, 10 ps, 2.4%; branch 3 at q = (0, 0, 1/7), ×2, 33 cm⁻¹, 4.3 km/s, 8.5 ps, 2.2%; branch 2 at q = (1/9, 0, 0), ×2, 21 cm⁻¹, 2.9 km/s, 18 ps, 1.8%; branch 2 at q = (1/9, 1/5, 0), ×4, 23 cm⁻¹, 2.7 km/s, 12 ps, 1.8%; branch 2 at q = (1/9, 0, −1/7), ×2, 20 cm⁻¹, 2.3 km/s, 21 ps, 1.4%; branch 3 at q = (0, 1/5, 0), ×2, 21 cm⁻¹, 2.6 km/s, 18 ps, 1.4%; branch 2 at q = (0, 0, 1/7), ×2, 21 cm⁻¹, 2.9 km/s, 12 ps, 1.4%. The modes nearest Γ also stand for the longer waves that the mesh misses, so their shares, and those of the lowest frequencies, depend on the mesh.", "It would be 11% higher without four-phonon scattering, the same with one isotope of each element, and 2% lower by relaxation times, which treat every collision as resisting the flow. Tunnelling between modes gives 26% of it, or 0.43 W/(m K), which is left out of the shares of the heat above. Our own correction for the longest sound waves, which phono3py's mesh samples poorly, gives 9% of the conductivity. In grains of 100 nm, whose walls scatter every phonon, it is 1.49 W/(m K), or 90% as much. That includes 0.43 W/(m K) of tunnelling, which was calculated again with the walls' scattering added to the modes' widths. Of the heat in those grains, tunnelling aside, half is carried below 48 cm⁻¹ and nine tenths below 249, and the lowest three branches carry 55%. Tunnelling isn't calculated again for the mean values without four-phonon scattering and with one isotope of each element, but is held at 0.43 W/(m K).", "By the fitted force constants, the lowest optical mode at Γ is 36 cm⁻¹, moving the atoms mostly along a, with 50% of its kinetic energy on I (28% on I1 and 22% on I2), 25% on Sn and 20% on O; and the lowest mode of the waves that double the cell, at q = (0, 1/2, 0), is 22 cm⁻¹, with 51% of its kinetic energy on I (27% on I1 and 24% on I2), 24% on Sn and 19% on O. Under 40 cm⁻¹ the fit can be off by tens of cm⁻¹, and can hide a weak instability. A mode can be low because its atoms are heavy, so these shares needn't show which atom is held most loosely.", "At 600 K its phonons are strongly damped. Heat then also shifts their frequencies, which is left out, and can change the value by a third or more.", "A separate calculation of its harmonic spectrum, by frozen waves, found no imaginary mode at its own wavevectors."]}, "run_times": {"this_property": ["Drawing of randomly displaced supercells: 4 s on 4 vCPUs (Intel Xeon).", "r²SCAN+rVV10 single point, 146 runs: from 4 s (66 atoms, 4 k-points) to 48 s (110 atoms, 6 k-points) on 16 vCPUs, summing to 39 min.", "r²SCAN DFPT permittivity and Born charges with their ground state (22 atoms, 32 k-points, further k-points of its own for the field's response): 12 s on 16 vCPUs (AMD EPYC).", "phono3py and FourPhonon, phonon Boltzmann transport with three-phonon scattering and randomly sampled four-phonon processes, after a fit of force constants to given forces (22 atoms, 315 three-phonon q-points): 14 min on 16 vCPUs (AMD EPYC).", "Together these used 14 vCPU-hours."]}}